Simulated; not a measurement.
{"formula": "Sc2MnRh5B2", "space_group": "P4/mbm", "property": "surface energy and work function", "of": {"face": "(2 1 0)", "terminations": ["ScRh2 (out of Sc2MnRh3), with Sc at 0.76 Å beneath it as cut", "ScMnRh (out of Sc2MnRh3), with Sc at 0.76 Å beneath it as cut"]}, "method": {"name": "r²SCAN on a slab", "program": "dft", "known_error": "In our r²SCAN tests on four faces of Fe and Ni, work functions were 0.25 to 1.0 eV too low, and Fe's mean surface energy matched measurement; other magnets' are untested."}, "notes": ["The slab was started in the crystal's magnetic order, and no other was tried at the face.", "The surface stress is rough: in our test on one face of a metal, it went from 0.8 to 1.9 N/m with the mesh and the thickness.", "The moments are sizes, for each element's outermost atoms, however deep those lie. Each is within a sphere whose radius is about 0.4 of its atom's shortest bond, so a change in that bond at the face changes the value by that alone.", "The cut isn't flat, but goes round some atoms.", "The cut breaks 22.0 Sc–Rh (2.77 to 2.93 Å), 12.6 Mn–Rh (2.63 Å), 12.6 Rh–Rh (2.70 to 3.03 Å), 6.3 Sc–B (2.63 to 2.84 Å) and 3.1 Rh–B (2.24 Å) bonds per nm², for the two new faces together.", "The slab's two sides differ, so its energy and stress are their means, and any pair of numbers is in the order of the terminations.", "The slab is bare and stoichiometric. A learned potential (PET-OMat) chose its cut and starting positions, from which r²SCAN relaxed it, with its middle held. A reconstruction may have been missed, and no other thickness was tried.", "The remaining notes are on the crystal's structure and ground state.", "r²SCAN can give a metal moments that are too large, or that the real one lacks, and can choose the wrong order."], "caution": "The crystal's structure or ground state is in some doubt; see the notes after the results.", "structure": {"cell": {"a": 9.33, "c": 3.046}, "sites": [["Sc", "4g", 0.1757, 0.6757, 0], ["Mn", "2a", 0, 0, 0], ["Rh", "2c", 0, 0.5, 0.5], ["Rh", "8j", 0.0707, 0.2189, 0.5], ["B", "4g", 0.3752, 0.8752, 0]], "relaxed_in": "r²SCAN", "starting_structure": "a measured one from the Crystallography Open Database", "slab": {"atoms": 60, "thickness_A": 12.5, "surface_cell": {"a": 3.05, "b": 20.86, "gamma": 90.0}}}, "values": {"mean_surface_energy_J_per_m2": 2.26, "work_function_eV": [4.16, 3.91], "mean_tensile_surface_stress_averaged_over_directions_N_per_m": 1.5, "outer_atoms_move_out_from_slab_middle_A": [{"Sc": -0.2, "Rh": -0.05}, {"Rh": -0.01, "Mn": 0.03, "Sc": -0.16}], "moment_within_spheres_of_topmost_atoms_μB": [{"Mn": 4.15}, {"Mn": 4.21}], "their_moment_within_spheres_in_the_crystal_μB": [{"Mn": 3.89}, {"Mn": 3.89}]}, "ground_state": {"method": "r²SCAN", "program": "dft", "energy_above_hull_meV_per_atom": 0, "magnetic_order": "ferromagnetic", "kind_of_order_is_decided_in_this_method": false}, "notes_on_the_results": {"notes": ["Another cut of this face gives 2.25 J/m², as the mean of its two sides.", "The remaining notes are on the crystal's structure and ground state.", "The magnetic order is undecided, since the lowest states are too close to rank with confidence."]}, "run_times": {"this_property": ["The learned potential PET-OMat, first guess at the structure, which DFT may not use (20 atoms): 10 s on 4 vCPUs (AMD EPYC).", "The learned potential PET-OMat, screening and relaxations of candidate slabs, 5 runs: from 31 s (at most 96 atoms, 1 face) to 1.7 min (at most 96 atoms, 7 faces) on 16 vCPUs, summing to 5.0 min.", "r²SCAN relaxation in a fixed cell, 6 runs (spin-polarised, cell with vacuum): from 98 s (40 atoms, 36 k-points, 4 steps) to 8.9 min (60 atoms, 24 k-points, 5 steps) on 16 vCPUs (AMD EPYC), summing to 26 min.", "r²SCAN single point, 9 runs (spin-polarised): from 45 s (20 atoms, 900 k-points) to 7.4 min (60 atoms, 54 k-points, cell with vacuum) on 16 vCPUs (AMD EPYC), summing to 29 min.", "Together these used 16 vCPU-hours.", "These runs were for 6 cuts of its faces together."]}}